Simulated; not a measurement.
{"formula": "Sr2Rh3PtSb4", "space_group": "P-4m2", "property": "orbital make-up of the electronic states", "method": {"name": "r²SCAN, with Löwdin's projections of the states", "program": "our DFT code", "known_error": "In our tests on 61 crystals, our DFT code and VASP agreed within 0.05 eV on a centre and 1 point on a share nine times in ten, but another choice of orbitals often changes a share by 10 to 60% of itself, and typically moves a centre by 0.1 eV, or by 0.3 for an early metal's d and 0.7 for a metal's p."}, "notes": ["Our DFT code projects the states on free atoms' orbitals, made orthogonal by Löwdin's method, and our own script averages over energy, so counts and shares are approximate.", "A shell's centre is the mean energy of the middle 80% of its filled states, over all its element's atoms, and its marks are the means around their 10% and 90% points. Its count includes its share of the bonds, so a formally empty shell has one too.", "Energies are from the Fermi level, and states are counted down to −12 eV, or −17 for Sb 5s and Sb 5p. A shell may have gaps between its marks, so its centre is a mean and needn't be a level. Weight in a distant band can pull a mark far out, and the centre too.", "Densities of states are of both spins, and are converged to about 5%, except beside narrow peaks and in dips. Those at the Fermi level are averaged over about 0.1 eV, so beside a steep edge they take in its tail.", "The rest of the states lies in shells that aren't named, such as most elements' outer s, or in no orbital, as between the atoms. Most metals' empty p shells aren't projected on, so their neighbours' counts and shares take in part of that weight.", "The empty d shell of Sr is projected on for the shares, and not for the counts.", "The d shell of Sr is wide enough to take in part of the neighbours' states, so its weight at the Fermi level can be too high.", "These states are calculated without spin–orbit coupling, which would split Pt 5d and Sb 5p."], "values": {"filled_shells": {"Rh 4d": {"electrons_per_atom": 8.6, "centre_eV": -2.49, "lower_mark_eV": -4.5, "upper_mark_eV": -0.9}, "Pt 5d": {"electrons_per_atom": 9.2, "centre_eV": -3.55, "lower_mark_eV": -5.1, "upper_mark_eV": -1.7}, "Sb 5s": {"electrons_per_atom": 1.6, "centre_eV": -10.09, "lower_mark_eV": -11.3, "upper_mark_eV": -5.1}, "Sb 5p": {"electrons_per_atom": 3.6, "centre_eV": -3.71, "lower_mark_eV": -5.7, "upper_mark_eV": -0.7}}, "states_at_the_fermi_level_per_eV_per_atom": 0.5, "mean_states_per_eV_per_atom_in_ranges_from_the_fermi_level": {"−1.5 to 0 eV": 0.63, "−0.3 to 0 eV": 0.56, "0 to 0.3 eV": 0.52, "0 to 1.5 eV": 0.4}, "shares_at_the_fermi_level_percent": {"Rh 4d": 36, "Sb 5p": 31, "Sr 4d": 15, "Pt 5d": 8, "Sb 5s": 3, "the rest": 7}, "states_at_the_fermi_level_per_eV_per_atom_of_its_element": {"Sr 4d": 0.37, "Rh 4d": 0.6, "Pt 5d": 0.4, "Sb 5s": 0.042, "Sb 5p": 0.39}}, "structure": {"cell": {"a": 4.642, "c": 10.398}, "sites": [["Sr", "2g", 0, 0.5, 0.248], ["Rh", "1a", 0, 0, 0], ["Rh", "2g", 0, 0.5, 0.6197], ["Pt", "1b", 0.5, 0.5, 0], ["Sb", "1c", 0.5, 0.5, 0.5], ["Sb", "1d", 0, 0, 0.5], ["Sb", "2g", 0, 0.5, 0.8718]], "relaxed_in": "r²SCAN", "starting_structure": "a calculated one from the Alexandria database"}, "ground_state": {"method": "r²SCAN", "program": "our DFT code", "energy_above_hull_meV_per_atom": 32, "magnetic_order": "none"}, "notes_on_the_results": {"notes": ["Within 1.5 eV of the Fermi level the density of states, per eV and atom and averaged over about 0.1 eV, is highest (0.82) at −0.45 eV. Within 1.5 eV of the Fermi level it is lowest (0.25) at +1.20 eV."]}, "run_times": {"this_property": ["Our DFT code, r²SCAN single point with density of states, 2 runs (10 atoms, 256 k-points, 1,372-point k-mesh for the density of states): 37 to 39 s each on 16 vCPUs (AMD EPYC).", "Of these, the runs added for the analysis of the shells (methods run: r²SCAN) used 10 vCPU-minutes.", "Of these, the runs added for the analysis of the Fermi level (methods run: r²SCAN) used 9.9 vCPU-minutes.", "A calculation may also rest on runs that weren't added for it."]}}